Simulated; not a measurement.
{"formula": "TmAl2", "space_group": "Fd-3m", "property": "surface energy and work function", "of": {"face": "(1 1 1)", "terminations": ["3 Al, with Tm at 1.68 Å beneath it as cut", "Tm, with Al at 0.56 Å beneath it as cut"]}, "method": {"name": "r²SCAN on a slab", "program": "our DFT code", "known_error": "In our r²SCAN tests, work functions were 0.2 eV too low on average and up to 0.7 (37 faces of 16 crystals), and five elements' mean surface energies within 21% of measurement; compounds' are untested."}, "notes": ["The surface stress is rough: in our test on one face of a metal, it went from 0.8 to 1.9 N/m with the mesh and the thickness.", "The cut breaks 34.5 Tm–Al (3.22 Å), 11.5 Al–Al (2.74 Å) and 3.8 Tm–Tm (3.36 Å) bonds per nm², for the two new faces together.", "The slab's two sides differ, so its energy and stress are their means, and any pair of numbers is in the order of the terminations.", "The slab is bare and stoichiometric. A learned potential (PET-OMat) chose its cut and starting positions, from which r²SCAN relaxed it, with its middle held. A reconstruction may have been missed, and no other thickness was tried.", "The remaining notes are on the crystal's structure and ground state.", "Tm is calculated as trivalent, with its 4f electrons held in the core, so their moment and levels are left out. Its PAW file is pslibrary's, regenerated with an added f projector that was set by agreement with VASP."], "caution": "The crystal's structure or ground state is in some doubt; see the notes after the results.", "structure": {"origin_choice": 2, "cell": {"a": 7.756}, "sites": [["Tm", "8a", 0.125, 0.125, 0.125], ["Al", "16d", 0.5, 0.5, 0.5]], "relaxed_in": "r²SCAN", "starting_structure": "a calculated one from the Materials Project", "slab": {"atoms": 18, "thickness_A": 13.4, "surface_cell": {"a": 5.48, "b": 5.48, "gamma": 120.0}}}, "values": {"mean_surface_energy_J_per_m2": 1.43, "work_function_eV": [4.41, 3.38], "mean_tensile_surface_stress_averaged_over_directions_N_per_m": 1.4, "outer_atoms_move_out_from_slab_middle_A": [{"Al": -0.05}, {"Tm": -0.1}]}, "ground_state": {"method": "r²SCAN", "program": "our DFT code", "energy_above_hull_meV_per_atom": 0, "magnetic_order_without_4f_moments": "none"}, "notes_on_the_results": {"notes": ["Another cut of this face gives 1.54 J/m², as the mean of its two sides.", "The remaining notes are on the crystal's structure and ground state.", "Learned potentials relaxed some other structures of this formula and put them higher, and DFT didn't calculate them, so one may still be lower."]}, "run_times": {"this_property": ["The learned potential PET-OMat, first guess at the structure, which DFT may not use (6 atoms): 8 s on 4 vCPUs (AMD EPYC).", "The learned potential PET-OMat, screening and relaxations of candidate slabs, 3 runs (at most 112 atoms): from 28 s (1 face) to 75 s (7 faces) on 16 vCPUs, summing to 2.3 min.", "Our DFT code, r²SCAN relaxation in a fixed cell, 7 runs (cell with vacuum): from 9 s (18 atoms, 49 k-points, 4 steps) to 40 s (36 atoms, 28 k-points, 4 steps) on 16 vCPUs (AMD EPYC), summing to 3.4 min.", "Our DFT code, r²SCAN single point, 10 runs: from 13 s (18 atoms, 100 k-points, cell with vacuum) to 71 s (36 atoms, 60 k-points, cell with vacuum) on 16 vCPUs, summing to 5.5 min.", "Our DFT code, r²SCAN single point, 3 runs (6 atoms): from 34 s (1,500 k-points) to 67 s (1,680 k-points) on 4 vCPUs (AMD EPYC), summing to 2.3 min.", "Together these used 3.1 vCPU-hours.", "These runs were for 7 cuts of its faces together."]}}